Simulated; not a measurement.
{"formula": "Rb2LiVCl6", "space_group": "C2/m", "property": "effective masses", "method": {"name": "r²SCAN+U without spin–orbit coupling or phonons, as the bare bands' conductivity masses, averaged over each edge's carriers at 300 K", "program": "The DFT code and BoltzTraP2 26.3.1"}, "notes": ["A carrier's mass is the harmonic mean over directions.", "The distance to the next band is the least at one k-point, among the states within 0.1 eV of the edge.", "A density-of-states mass is that of one band with both spins which would hold as many carriers.", "The moments are held in their order, which a real crystal may have lost at 300 K. Another order, even of nearly the same energy, can halve or double a heavy mass.", "Values are capped at 50 mₑ. A heavier mass is only rough, and the interpolation's noise can make it far too light.", "These masses can depend strongly on the U, and with the same U two codes differed by a quarter in one of our tests. Real carriers in such a crystal may hop as small polarons, which are left out.", "Coordinates of k are in the reciprocal axes of the conventional cell.", "The remaining notes are on the crystal's structure and ground state.", "In our tests on five chlorides and bromides, the gap in r²SCAN with a U was up to 1.5 eV too narrow.", "r²SCAN+U can choose the wrong magnetic order, or give one to a crystal that really has none.", "With a U, an order of the d orbitals can distort a crystal far more than it really does."], "caution": "Some of these results are doubtful; see the notes after them.", "values": {"electron_mass_mₑ": 18, "electron_masses_by_direction_mₑ": {"along b": 9.3, "at 2° from a": 18, "at 2° from the normal to the ab plane": "over 50"}, "electron_density_of_states_mass_mₑ": 5.5, "effective_density_of_conduction_states_at_300_K_per_cm3": 3.2e+20, "conduction_bottom_at": "zone-boundary point k = (0, 0, 0.5)", "distance_to_the_next_conduction_band_of_its_spin_eV": 0.14, "distance_to_the_conduction_bottom_of_the_other_spin_eV": 1.2, "hole_mass_mₑ": 9.2, "hole_masses_by_direction_mₑ": {"at 12° from a": 7.0, "along b": 8.4, "at 12° from the normal to the ab plane": 15}, "hole_density_of_states_mass_mₑ": 4.1, "effective_density_of_valence_states_at_300_K_per_cm3": 2.1e+20, "valence_top_at": "zone-boundary point k = (1, 0, 0)", "distance_to_the_next_valence_band_of_its_spin_eV": 0.01, "distance_to_the_valence_top_of_the_other_spin_eV": 0.81}, "structure": {"cell": {"a": 12.209, "b": 7.045, "c": 12.38, "beta": 109.17}, "sites": [["Rb", "4i", 0.1258, 0, 0.3775], ["Rb", "4i", 0.2916, 0, 0.8728], ["Li", "4i", 0.4132, 0, 0.2381], ["V", "2a", 0, 0, 0], ["V", "2d", 0, 0.5, 0.5], ["Cl", "4i", 0.1986, 0, 0.1208], ["Cl", "4i", 0.382, 0, 0.6219], ["Cl", "8j", 0.042, 0.2407, 0.8826], ["Cl", "8j", 0.1189, 0.2621, 0.6203]], "relaxed_in": "r²SCAN+U (U = 1 eV on V)", "starting_structure": "a calculated one from the Materials Cloud three-dimensional crystals database, as copied in the data set Massive Atomic Diversity"}, "ground_state": {"method": "r²SCAN+U", "program": "dft", "energy_above_hull_meV_per_atom": 0, "magnetic_order": "ferromagnetic", "kind_of_order_is_decided_in_this_method": false}, "notes_on_the_results": {"notes": ["Electrons, whose edge lies at the zone-boundary point k = (0, 0, 0.5): 9.26 mₑ along b, 18.1 at 2° from a and 220 at 2° from the normal to the ab plane, with a harmonic mean of 17.9. Their density-of-states mass, that of one band with both spins which would hold as many carriers as all their valleys do, is 5.51 mₑ. At the edge's own wavevector, the next band of its spin lies 0.16 eV higher. Among the states within 0.1 eV of the edge, that vertical distance falls to about 0.14 eV. The other spin's edge lies about 1.20 eV higher.", "HSE06 puts the conduction bottom at Γ, so the electrons' masses may differ from these.", "The gap of these bands, 1.40 eV, is well under HSE06's, 2.85, but HSE06 can overstate the gaps of such compounds, so either may be the nearer.", "The remaining notes are on the crystal's structure and ground state.", "The crystal's structure is within 0.1 Å of space group R-3m.", "The crystal's relaxation began in space group R-3m with 20 atoms in the primitive cell, and didn't keep that symmetry.", "The magnetic order is undecided, since the lowest states are too close to rank with confidence. The spins lie 7.0 Å or more apart and hardly couple, so they would be paramagnetic at all but the lowest temperatures.", "The gap depends on the order: in r²SCAN+U and on the same k-points, another state, with opposed spins and no net moment, has a gap that is 0.10 eV wider."], "on_the_method": {"known_error": "We have no test on magnets or on bands as narrow as its electrons' and holes', whose masses depend strongly on the functional and the U, and whose real carriers often hop as small polarons."}}, "run_times": {"this_property": ["r²SCAN+U single point with band energies, 5 runs (20 atoms, 108 k-points, spin-polarised): from 22 s (bands at 7 k-points) to 3.8 min (bands at 320 k-points) on 16 vCPUs, summing to 7.5 min.", "BoltzTraP2, band interpolation and Boltzmann transport (20 atoms, 6 bands, 220 irreducible k-points): 3 s on 4 vCPUs (AMD EPYC).", "Together these used 2.0 vCPU-hours."]}}